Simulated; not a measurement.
{"step": "Al(Me-amd)(CH3)2* → Al(Me-amd)(CH3)* + CH3*", "abbreviations": {"Me-amd": "N,N'-dimethylacetamidinate, C4H9N2"}, "face": "CoAl(110)", "about": "Part of a network of reactions for the thermal atomic layer deposition of CoAl on itself. The slab was cut from the crystal at rev-vdW-DF2's lattice (a = 2.839 Å), and is 6.2 Å thick, with its lowest 50% of atoms held and Al and Co outermost. It's the face that NiAl and RhAl have lowest in rev-vdW-DF2, and its surface energy is 5% above that of CoAl's own lowest, (210), at the middle of the film's range of chemical potentials. In rev-vdW-DF2's tests of this slab with Cl, CO and an adatom, a finer k-mesh than the energies' moved an energy of adsorption by up to 0.02 eV (0.8%), a wider cell (where the site was the same) by 0.006 eV (0.3%), and more held layers by 0.04 eV (1.9%), where the percentages are of those energies' mean size. The clean slab has no moment in rev-vdW-DF2, but r²SCAN+rVV10 has a magnetic state that is 41 meV an atom lower, which isn't used.", "method": "Plane-wave PAW DFT in our DFT code. rev-vdW-DF2 made the structures and vibrations, from starts that learned potentials proposed, and r²SCAN+rVV10, optB88-vdW and RPBE are single points on those structures. optB88-vdW is close kin to rev-vdW-DF2, so their agreement shows little, and RPBE has no dispersion, so it binds large fragments too weakly. A star marks what is adsorbed. Each fragment is alone in its cell on a clean face, where a film that grows is crowded and rough. Energies are electronic, with no zero-point energy unless they say so. The slab is Al32Co32, with its lowest 32 atoms held, in a cell of 0.91 nm² by 25 Å, with a dipole correction. Its k-mesh is 2×2 shifted for structures and 3×3 shifted for energies, which are extrapolated from a Gaussian smearing of 0.2 eV. Each energy had a search for lower electronic states. rev-vdW-DF2's also tested for a magnet, and the other methods have spin only where it found one. Wavenumbers are with the slab held still, so by the reduced mass the stretch of a bond to one of its atoms is too low, by up to about half where that atom is much the lighter. Reactants and products are each at their lowest found, and apart, from runs that aren't among those timed here. Free molecules and solids were relaxed in rev-vdW-DF2 too, in cells and meshes of their own, and each method has one cutoff for them and the slab. Atoms count as bonded within 1.22 times the sum of their covalent radii plus 0.1 Å, and hollows of different stacking aren't told apart.", "search": "The learned potential PET-MAD began 18 scans and 40 guesses with the bonds half made, and refined the lowest, which it also tried at 24 other places. Another learned potential climbed from 32 copies of the lowest tops. A second search began from a low pose of Al(Me-amd)(CH3)2* that DFT had relaxed, and DFT also tried pulling that apart. DFT tried 6 of the lowest paths, and a lower one may exist. Moves between sites and conformers are taken to be faster than the step. One calculator jumped between all these structures, which is the likely cause of any warning on its trajectory's energy.", "known_errors": ["Against 15 barriers of small molecules on Ru, Rh, Ir and NiAl, derived from measurements (three are those of functionals that match molecular beams, one of them RPBE), the mean absolute error was 0.41 eV (46% of the mean size) in rev-vdW-DF2, 0.50 (55%) in r²SCAN+rVV10, 0.35 (39%) in optB88-vdW and 0.16 (18%) in RPBE. On average rev-vdW-DF2 put the 7 from the gas 0.56 eV (77%) too low, the 5 splittings on the surface 0.29 eV (31%) too low and the 3 recombinations 0.28 eV (22%) too high. In rev-vdW-DF2, 29 differences between them of over 0.2 eV (0.87 on average) were 58% off, and 86% had the right sign. So rev-vdW-DF2 missed our pass mark (0.2 eV and 25%, with differences under 50% off and 85% right in sign). RPBE met it. Trends between faces are barely tested. No measured case had a halogen, a precursor or a large ligand, or was on Mo or a silicide.", "In all 26 whole reactions that were checked against tabulated enthalpies (of metal halides, carbonyls and RuO₄), all four methods put the way from the gaseous precursor to the film too far uphill, by a mean 1.6 to 1.9 eV a molecule (47% to 57% of the mean size). Their spread doesn't show this error, and how it's shared among the steps is unknown.", "A random 162 steps were searched again on PET-MAD alone, about three times as hard and from another seed. In rev-vdW-DF2 its top was over 0.1 eV lower (about 14% of a typical barrier) in 24, and that much higher in 11. Only 10 of the lower ones were converged saddles that lead to the products, and those were at most 0.5 eV lower.", "As a test of the program alone, VASP made r²SCAN+rVV10 single points on the same structures for 1099 steps of smaller fragments without spin. Its barriers differed from our DFT code's by a mean 0.004 eV (0.6% of their mean size), and by at most 0.03."], "outcome": "The top is a saddle that was converged on DFT's forces, with a negative curvature along its mode. DFT relaxations from its two sides gave the structures before and after it. Those could stop at 0.05 eV/Å, so either may be a shelf and no true minimum. The Al–C distance is already 2.70 Å in the minimum before this saddle, as such a bond is stretched in the reactant too.", "top_above_the_reactants_eV": {"rev-vdW-DF2": 0.31, "r²SCAN+rVV10": 0.4, "optB88-vdW": 0.24, "RPBE": 0.23, "range": "0.17 eV, 58% of their mean size (0.16 eV without RPBE)"}, "top_above_the_free_molecule_eV": {"rev-vdW-DF2": -1.67, "r²SCAN+rVV10": -1.95, "optB88-vdW": -1.61, "RPBE": 0.25, "range": "2.20 eV, 161% of their mean size (0.34 eV without RPBE)", "signs": "differ, but only by RPBE's"}, "reaction_energy_eV": {"rev-vdW-DF2": -0.33, "r²SCAN+rVV10": -0.36, "optB88-vdW": -0.35, "RPBE": -0.47, "range": "0.14 eV, 37% of their mean size (0.03 eV without RPBE)", "signs": "agree"}, "rates": {"about": "By transition-state theory, at kT/h over the highest in free energy of the top and the two sides, with no tunnelling, diffusion or count of equivalent paths. Where two fragments meet, a constant is per site, and is to be multiplied by both coverages. The adsorbate's atoms vibrate harmonically on a rigid slab, with imaginary modes and those under 50 cm⁻¹ raised to that, which understates the entropy of what is loosely bound.", "°C": [200, 300, 400], "forward": {"rev-vdW-DF2_zero_point_change_to_the_top_eV": -0.02, "rev-vdW-DF2_prefactor_over_the_top_at_300_°C_per_s": "1.9e+13", "log10_rate_constant_per_s": {"rev-vdW-DF2": [10.1, 10.7, 11.1], "r²SCAN+rVV10": [9.2, 10.0, 10.5], "optB88-vdW": [10.9, 11.4, 11.7], "RPBE": [11.0, 11.4, 11.8], "range": [1.8, 1.4, 1.3], "range_without_RPBE": [1.7, 1.4, 1.2]}}, "backward": {"rev-vdW-DF2_zero_point_change_to_the_top_eV": -0.01, "rev-vdW-DF2_prefactor_over_the_top_at_300_°C_per_s": "1.3e+13", "log10_rate_constant_per_s": {"rev-vdW-DF2": [6.4, 7.6, 8.4], "r²SCAN+rVV10": [5.1, 6.6, 7.6], "optB88-vdW": [6.9, 8.0, 8.8], "RPBE": [5.7, 7.0, 8.0], "range": [1.8, 1.4, 1.2], "range_without_RPBE": [1.8, 1.4, 1.2]}}, "from_the_gas": {"about": "Of an ideal gas that is trapped at every collision, and then either leaves or takes this step, on 15 sites a nm².", "collisions_per_site_and_s_at_10_Pa": [6800.0, 6200.0, 5700.0], "log10_chance_per_collision": {"rev-vdW-DF2": [0.0, 0.0, 0.0], "r²SCAN+rVV10": [0.0, 0.0, 0.0], "optB88-vdW": [0.0, 0.0, 0.0], "RPBE": [-9.6, -9.0, -8.6], "range": [9.6, 9.0, 8.6], "range_without_RPBE": [0.0, 0.0, 0.0]}}}, "in_rev-vdW-DF2": {"apart": {"Al(Me-amd)(CH3)2*": "Al to 2 Al and 2 Co; C to 2 Co; H to 1 Co; N to 1 Co", "Al(Me-amd)(CH3)*": "Al to 2 Al and 2 Co; N to 1 Co", "CH3*": "C to 1 Al and 2 Co"}, "along_the_path": {"before": {"eV_against_the_top_on_the_structures_mesh": -0.27, "parting_Al1–C6_Å": 2.7, "bonded": "Al to 2 Al and 2 Co; C to 2 Co; H to 1 Co; N to 1 Co"}, "top": {"eV_against_the_top_on_the_structures_mesh": 0.0, "parting_Al1–C6_Å": 3.37, "bonded": "Al to 2 Al and 2 Co; C to 1 Al and 1 Co; N to 1 Co"}, "after": {"eV_against_the_top_on_the_structures_mesh": -0.59, "parting_Al1–C6_Å": 4.96, "bonded": "Al to 2 Al and 2 Co; C to 1 Al and 2 Co; N to 1 Co"}}, "at_the_top": {"bonds_to_the_slab_Å": {"Al1–Co(s)": [2.43, 2.59], "Al1–Al(s)": [2.87, 2.96], "C6–Co(s)": [2.09], "C6–Al(s)": [2.3], "N20–Co(s)": [2.25]}, "own_bonds_Å": {"Al1–C2": 1.98, "Al1–N14": 1.99, "C10–N14": 1.45, "Al1–C15": 2.42, "N14–C15": 1.32, "C15–C16": 1.49, "Al1–N20": 2.02, "C15–N20": 1.37, "N20–C21": 1.47}, "bader_charge_e": -0.04, "bader_charges_e": {"Al1": 2.07, "C2": -0.68, "C6": -0.53, "C10": 0.34, "N14": -1.37, "C15": 0.95, "C16": -0.0, "N20": -1.28, "C21": 0.32}, "work_function_eV": {"clean": 5.0, "with_it": 3.58}, "d_band_centre_of_the_bonded_atoms_when_clean_eV": -0.72, "largest_move_of_a_slab_atom_Å": 0.22, "wavenumbers_cm-1": "142i 53 59 66 83 86 88 101 112 121 132 150 167 189 228 237 255 263 282 312 334 334 403 417 513 560 589 604 639 652 658 786 933 994 1037 1083 1093 1109 1125 1135 1166 1183 1320 1325 1338 1382 1389 1393 1397 1401 1409 1420 1426 1430 1436 1441 1525 2800 2823 2886 2905 2915 2917 2934 2970 2978 2982 2984 2997 3000 3002 3057", "structure_Å": "Al1 0.00 0.00 2.01; C2 0.73 -1.09 3.50; H3 0.31 -2.10 3.55; H4 0.55 -0.59 4.47; H5 1.82 -1.20 3.36; C6 -2.50 -2.23 1.75; H7 -1.61 -1.92 2.30; H8 -3.37 -1.69 2.18; H9 -2.68 -3.31 1.99; C10 -2.62 1.50 3.30; H11 -2.62 1.34 4.39; H12 -3.02 2.51 3.09; H13 -3.30 0.78 2.83; N14 -1.29 1.33 2.75; C15 -0.34 2.24 2.85; C16 -0.51 3.55 3.54; H17 0.39 4.18 3.48; H18 -1.33 4.10 3.04; H19 -0.80 3.41 4.60; N20 0.81 1.83 2.23; C21 2.07 2.33 2.78; H22 2.00 2.49 3.87; H23 2.86 1.59 2.60; H24 2.40 3.28 2.30; Al(s) -1.64 1.36 -0.05; Al(s) 1.72 -0.99 -0.07; Co(s) 0.89 1.40 0.02; Co(s) -0.73 -0.94 -0.12; Al(s) -3.26 -0.95 0.00; Co(s) -2.34 -3.20 -0.10"}}, "notes": ["No barrier was sought between the gas and its adsorbed state."], "doubts": ["Some of these results are doubtful; see the notes after them."], "notes_on_the_results": {"doubts": ["Al(Me-amd)(CH3)2* is 0.14 eV higher in rev-vdW-DF2 in the lowest pose found with no bond past the usual limit."]}, "run_times": ["a search for a fragment's poses with the learned potential PET-MAD (88 atoms): 772 s on 16 vCPUs (Intel Xeon).", "a search for a step's saddles with the learned potential PET-MAD, 2 runs (88 atoms): 970 to 1,457 s each on 16 vCPUs (AMD EPYC).", "rev-vdW-DF2 search for a saddle and its ends in our DFT code, with the learned potential PET-MAD choosing the steps, 4 runs (88 atoms): 522 to 4,384 s each on 16 vCPUs (AMD EPYC, Intel Xeon).", "rev-vdW-DF2 relaxation of a slab in our DFT code (64 atoms): 17 s on 16 vCPUs (AMD EPYC).", "rev-vdW-DF2 single point on a slab in our DFT code, with a search for lower electronic states, 3 runs (64 to 88 atoms): 11 to 889 s each on 16 vCPUs (AMD EPYC, Intel Xeon).", "r²SCAN+rVV10 single point on a slab in our DFT code, with a search for lower electronic states, 2 runs (64 to 88 atoms): 66 to 227 s each on 16 vCPUs (AMD EPYC, Intel Xeon).", "optB88-vdW single point on a slab in our DFT code, with a search for lower electronic states, 2 runs (64 to 88 atoms): 23 to 41 s each on 16 vCPUs (AMD EPYC).", "RPBE single point on a slab in our DFT code, with a search for lower electronic states, 2 runs (64 to 88 atoms): 18 to 51 s each on 16 vCPUs (AMD EPYC, Intel Xeon).", "searches for saddles and their ends with a learned potential, and not DFT (88 atoms): 21 s on one shared H100.", "rev-vdW-DF2 force constants of an adsorbate by finite differences in our DFT code, 4 runs (88 atoms): 316 to 529 s each on 16 vCPUs (AMD EPYC)."]}